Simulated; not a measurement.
{"formula": "ScMgNiCu", "space_group": "F-43m", "property": "relaxed structure and formation energy", "method": {"name": "r²SCAN", "program": "dft", "known_error": "On alloys and other crystals with few anions or none in our tests, it missed measured formation enthalpies by 0.05 eV per atom and volumes by 1.5% on average. Its competing phases and elements may have used any of our builds. Put on one zero, their energies agreed within 0.13 meV per atom in nine of ten, but about one magnetic run in fifty ended in another state."}, "notes": ["A learned potential took the relaxation's first steps, and DFT finished it. No distortion of lower symmetry was looked for, except any that an order of spins or orbitals brings, so the crystal may be unstable against one.", "The hull is built from a list of measured and predicted phases of these elements, in the same method. Most of those were relaxed by a learned potential and then loosely by DFT, which in a few left the potential's cell as it was.", "In our tests the cohesive energies of 22 transition metals missed by 0.4 eV per atom on average, and a compound carries its elements' errors in proportion.", "The states at the Fermi level are averaged over about 0.1 eV.", "Our list of phases has no other structure of this formula, so none was compared."], "structure": {"cell": {"a": 6.258}, "sites": [["Sc", "4a", 0, 0, 0], ["Mg", "4b", 0.5, 0.5, 0.5], ["Ni", "4c", 0.25, 0.25, 0.25], ["Cu", "4d", 0.75, 0.75, 0.75]], "relaxed_in": "r²SCAN", "before_relaxation": {"source": "a calculated one from the Alexandria database", "space_group": "F-43m", "cell": {"a": 6.308}, "sites": [["Sc", "4a", 0, 0, 0], ["Mg", "4b", 0.5, 0.5, 0.5], ["Ni", "4c", 0.25, 0.25, 0.25], ["Cu", "4d", 0.75, 0.75, 0.75]]}}, "values": {"formation_energy_eV_per_atom": -0.238, "energy_above_hull_meV_per_atom": 60, "cohesive_energy_eV_per_atom": 3.81, "band_gap_eV": 0.0, "states_at_fermi_level_per_eV_per_atom": 0.62, "unenhanced_sommerfeld_coefficient_mJ_per_K2_per_mol_of_atoms": 1.46, "density_g_per_cm3": 5.19, "volume_Å3_per_atom": 15.32, "magnetic_order": "none", "dimensions_of_bonding": 3, "is_polar": false, "nearest_neighbours_Å": {"Mg–Ni": 2.71, "Sc–Cu": 2.71, "Sc–Ni": 2.71}, "neighbours": {"Sc": "4 Ni at 2.71 Å, 4 Cu at 2.71 Å and 6 Mg at 3.13 Å", "Mg": "4 Ni at 2.71 Å, 4 Cu at 2.71 Å and 6 Sc at 3.13 Å", "Ni": "4 Mg at 2.71 Å, 4 Sc at 2.71 Å and 6 Cu at 3.13 Å", "Cu": "4 Sc at 2.71 Å, 4 Mg at 2.71 Å and 6 Ni at 3.13 Å"}, "lowest_mixture_of_other_formulas": [{"formula": "ScNi", "space_group": "Pm-3m", "share_of_atoms": 0.357, "formation_energy_eV_per_atom": -0.466, "structure_is_from": "the Materials Project"}, {"formula": "Mg2Cu", "space_group": "Fddd", "share_of_atoms": 0.321, "formation_energy_eV_per_atom": -0.095, "structure_is_from": "the Materials Project"}, {"formula": "ScMgCu4", "space_group": "F-43m", "share_of_atoms": 0.214, "formation_energy_eV_per_atom": -0.226, "structure_is_by_analogy": true}, {"formula": "ScNi2", "space_group": "Fd-3m", "share_of_atoms": 0.107, "formation_energy_eV_per_atom": -0.488, "structure_is_from": "the Materials Project"}], "energy_above_that_mixture_meV_per_atom": 60}, "notes_on_the_results": {"notes": ["The formation energy is relative to hcp Sc (ferromagnetic in r²SCAN, unlike the real metal; the moments lower that metal by about 40 meV per Sc atom), hcp Mg, ferromagnetic fcc Ni and fcc Cu.", "No lower state came from starting with parallel or opposed spins."]}, "run_times": {"relaxation_and_ground_state": ["The learned potential PET-OMat, first guess at the structure, which DFT may not use (4 atoms): 14 s on 4 vCPUs (AMD EPYC).", "r²SCAN single point, 7 runs: from 7 s (4 atoms, 5×5×5 k-mesh, spin-polarised) to 18 s (8 atoms, 256 k-points, spin-polarised, light settings) on 4 vCPUs (AMD EPYC), summing to 71 s.", "r²SCAN relaxation, 2 runs (4 atoms, 4 steps): 9 s (9×9×9 k-mesh) and 18 s (15×15×15 k-mesh) on 4 vCPUs (AMD EPYC).", "r²SCAN single point with band energies (4 atoms, 9×9×9 k-mesh, bands at 132 k-points): 9 s on 4 vCPUs (AMD EPYC).", "Together these used 8.1 vCPU-minutes."]}}